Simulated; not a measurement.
{"formula": "MgMnSc2O6", "space_group": "R-3", "property": "magnetic ordering temperature, exchange couplings and magnons", "method": {"name": "r²SCAN+U (U = 1.7 eV on Mn) fit to collinear orders' energies, with a classical Monte Carlo", "program": "The DFT code and UppASD 6.0.2", "known_error": "On oxides and fluorides with a U it was mostly too low, and came within a quarter of the measured ordering temperature for 7 of 9 in our first test but only 1 of 11 in a second, where it gave 0.1 to 2 times the measured one, and it was far too high for a ferromagnetic iodide."}, "notes": ["The couplings are from the energies of collinear orders, with the relaxed crystal held. 20 runs were made, in cells of up to 40 atoms. The k-meshes have 24 to 60 points.", "The Curie–Weiss temperature is much rougher than an ordering temperature, and can have the wrong sign where couplings compete.", "A coupling's neighbours are the number of such pairs that an atom of its first site has, on average.", "With the same couplings, quantum spins S would have mean-field and Curie–Weiss temperatures (S + 1)/S times as large as these classical ones.", "With a U the couplings and magnons may still be too strong. Classical spins order too low, which can hide that in the temperature.", "The remaining notes are on the crystal's structure and ground state.", "In our tests on oxides, the gap in r²SCAN with a U missed measured ones by 0.5 eV on average, and was about as often too wide as too narrow.", "r²SCAN+U can choose the wrong magnetic order, or give one to a crystal that really has none."], "values": {"curie_temperature_K": 8.2, "mean_field_temperature_K": 12, "curie_weiss_temperature_K": 12, "model_keeps_the_order": true, "magnon_bandwidth_meV": 4.3, "spin_wave_stiffness_meV_Å2": 6.8, "exchange_stiffness_pJ_per_m": 0.08, "mean_spins_with_what_they_induce_μB": {"Mn": 3.0}, "chief_couplings": [{"pair": "Mn–Mn", "distance_Å": 5.27, "neighbours": 6, "J_meV": -0.02}, {"pair": "Mn–Mn", "distance_Å": 5.34, "neighbours": 6, "J_meV": 0.55}, {"pair": "Mn–Mn", "distance_Å": 7.5, "neighbours": 6, "J_meV": -0.01}]}, "structure": {"cell": {"a": 5.269, "c": 13.18}, "sites": [["Mg", "3a", 0, 0, 0], ["Mn", "3b", 0, 0, 0.5], ["Sc", "6c", 0, 0, 0.2855], ["O", "18f", 0.0295, 0.2997, 0.5878]], "relaxed_in": "r²SCAN+U (U = 1.7 eV on Mn)", "starting_structure": "a calculated one from the Alexandria database"}, "ground_state": {"method": "r²SCAN+U", "program": "dft", "energy_above_hull_meV_per_atom": 92, "magnetic_order": "ferromagnetic"}, "notes_on_the_results": {"notes": ["They are fitted to E = −Σ J e·e over pairs of unit vectors, so a positive J favours parallel spins. There are 7 couplings, out to 9.3 Å, which take in those of longer bonds. Of the couplings, 4 are too small to tell from none, and taken as none. The fit misses the energies by 0.01 meV per spin, where those energies span 3.2 meV per spin.", "All of one atom's couplings add up to: Mn +3.06 meV.", "In the model this order is stable against every small turn, so no spiral, canting or other order lies lower.", "The magnons are from linear spin-wave theory without anisotropy. Their stiffness is the geometric mean of three principal values that run from 3.9 to 21 meV Å²."]}, "run_times": {"this_property": ["r²SCAN+U single point, 2 runs (20 atoms, 49 k-points, spin-polarised): 12 to 13 s each on 4 vCPUs (AMD EPYC).", "r²SCAN+U single point, 18 runs (spin-polarised): from 8 s (20 atoms, 48 k-points) to 22 s (40 atoms, 24 k-points) on 16 vCPUs (AMD EPYC), summing to 4.2 min.", "UppASD, classical Heisenberg Monte Carlo temperature scan with the model's ground state and spin waves (1 spin and 9 couplings per cell, supercells of some thousands of spins): 23 s on 16 vCPUs (AMD EPYC).", "Together these used 76 vCPU-minutes."]}}